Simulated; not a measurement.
{"material": "amorphous SiO₂/largely crystalline HfO₂ with an oxide layer of 50% Nd and 50% W", "family": "dipole layers between amorphous silica and largely crystalline hafnia", "design": {"dopant": "W", "codopant": "Nd", "share": 50}, "added_cations_1e14_per_cm2": {"Nd": 3.63, "W": 3.63}, "method": "Learned potentials made this structure. NEP89 quenched the two films, and PET-MAD relaxed them, and then, with every mass set to 25 u, melted the middle of the stack at 5000 K, held it at 3200 K for 4.5 ps, cooled it to 1400 K in 9 ps and then to 100 K, and relaxed it. r²SCAN in our DFT code at 500 eV (PAW, Γ point, dipole correction) then relaxed it for up to 12 steps, towards 0.12 eV/Å. Atoms tagged 0 stayed where the potentials put them, and those tagged 2 moved as one body. The undoped stacks' and crystalline oxides' values were calculated beforehand in our DFT code, with the same PAW files. A threshold shift is the vacuum step of a blank, which is the same stack with a layer of HfO₂, less this stack's. The learned potential is poor for open 4f shells, so it melted La in place of Nd, and only the DFT relaxation tells the two apart. There Nd is trivalent, with its 4f electrons held in the core, so their levels are left out of the gap.", "check_against_measurements": "This method missed its check: for six elements, differences between mean shifts were 0.32 V off, where 0.25 was allowed and predicting no change gives 0.44. That supports a large change's direction, and not its size. The other quantities are unchecked. No measured shift was compared for Nd. No measured shift was compared for W.", "limits": "There is no silicon channel, gate metal or fixed charge, and the layer was put at the interface by hand. The potentials have no explicit long-range electrostatics. PET-MAD's energies favour large dipoles more than r²SCAN's do, so it probably exaggerates differences between layers. The slab's free faces can set its gap. The melt's height is fixed by an assumed volume for each oxide, which the added thickness mostly repeats.", "note": "This is one small glass. Its step scatters from glass to glass by 0.6 to 1.2 V, depending on the layer, so only the mean of many is a prediction. A state's shares are as our DFT code divides it among the atoms, and another division would give other shares.", "caution": "Some of these results are doubtful; see the notes after them.", "zero_of_the_shifts": "The blank only adds HfO₂ to HfO₂, which should shift nothing, yet its vacuum step lies 0.26 ± 0.05 V from that of the stack with no layer, for an unknown cause. So the zero of these shifts is unsure by about that much, and those from the blank were mostly more negative than the measured ones.", "threshold_shift_of_all_cells_V": {"mean": -0.322, "standard_error": 0.081, "cells": 128, "mean_from_the_stack_with_no_layer": -0.058}, "r2SCAN": {"vacuum_step_hafnia_less_silica_eV": -1.8, "slab_gap_eV": 3.252, "highest_filled_state_shares": {"O": 0.95, "Si": 0.03, "Hf": 0.0, "Nd": 0.02, "W": 0.0}, "lowest_empty_state_shares": {"O": 0.42, "Si": 0.02, "Hf": 0.02, "Nd": 0.01, "W": 0.54}, "threshold_shift_V": 0.255, "largest_force_left_eV_per_angstrom": 0.085, "dopants": {"Nd": {"effective_coordination_number": 5.06, "oxygen_bond_angstrom": 2.386, "share_of_its_oxygens_on_Si": 0.5, "share_of_its_oxygens_on_Hf": 0.28}, "W": {"effective_coordination_number": 4.7, "oxygen_bond_angstrom": 1.844, "share_of_its_oxygens_on_Si": 0.37, "share_of_its_oxygens_on_Hf": 0.21}}, "Si_O_Si_bridges": 40, "oxygens_on_one_Si": 17, "O_O_bonds": 0}, "structure_from_the_learned_potentials": {"cell_angstrom": [10.5, 10.5, 30.0], "elements": "O Si Si Si O O O Si O O O O O O O Si O O Si Si O O Si O O Si O O Si O Si O Si O Si O O O Si O O O O O Si Si O O O Si O O O O Si O O Si O O O O O Si O Si O Si Si Si O O O O O Hf O Hf O O Hf Hf Hf Hf Hf O O O Hf O O O O Hf O Hf O O O O O O O O O O O O O Hf O Hf Hf O Hf Hf O O O O Hf Hf O O O Hf O O Hf O Hf Hf Hf O O O Hf O O O O Hf O O O O Nd O Nd O O O W O Nd W O O W O O O O Nd W O O O O O", "tags": "11101010011010101100010010001110100001111110111101101010100001010011101011112111111121212122222122121222122212212221111121112221112222112212212111111111111111111111111111", "positions_angstrom": [[5.65, 4.974, 17.179], [6.84, 9.506, 10.459], [2.745, 5.432, 10.425], [6.634, 8.382, 7.449], [9.569, 7.861, 15.893], [3.826, 2.789, 8.764], [5.411, 9.526, 11.236], [9.465, 2.589, 8.217], [0.504, 2.255, 7.753], [8.989, 8.797, 13.466], [2.806, 6.456, 11.666], [0.215, 10.23, 7.711], [7.562, 0.473, 10.777], [9.564, 5.928, 6.03], [7.781, 8.366, 11.147], [0.152, 10.073, 6.075], [9.203, 2.363, 12.285], [5.74, 3.747, 11.305], [8.408, 1.641, 5.78], [4.251, 2.934, 7.224], [5.741, 6.997, 7.451], [3.598, 1.649, 11.241], [5.97, 5.375, 7.372], [7.142, 5.053, 6.308], [6.321, 6.258, 11.106], [5.689, 0.572, 6.042], [8.088, 7.968, 6.906], [10.138, 7.206, 8.34], [8.973, 1.238, 11.096], [9.96, 5.159, 15.945], [5.717, 5.007, 10.276], [8.391, 1.663, 7.415], [2.864, 2.439, 10.022], [6.766, 9.087, 8.891], [2.854, 0.858, 6.088], [1.548, 0.157, 5.416], [4.211, 0.313, 5.372], [1.637, 1.338, 9.817], [0.677, 7.184, 9.581], [0.121, 4.551, 12.419], [1.701, 5.95, 9.292], [6.108, 1.865, 13.212], [4.239, 5.424, 9.794], [4.683, 4.481, 6.925], [10.129, 9.924, 13.175], [7.318, 7.1, 12.044], [8.533, 6.164, 12.576], [9.364, 2.088, 9.766], [3.076, 2.492, 6.163], [8.685, 6.566, 19.929], [10.454, 6.838, 11.025], [6.43, 4.784, 8.808], [1.491, 8.552, 9.772], [9.149, 4.119, 7.82], [10.158, 6.113, 12.433], [2.651, 0.53, 7.698], [6.615, 7.669, 13.427], [9.586, 7.378, 6.807], [9.504, 0.503, 5.382], [8.792, 3.213, 5.381], [6.974, 1.133, 5.191], [2.344, 3.846, 10.632], [6.045, 9.573, 6.536], [3.028, 1.982, 12.743], [5.433, 1.809, 7.079], [8.686, 4.574, 6.326], [9.928, 0.042, 11.676], [5.535, 3.337, 12.909], [0.029, 3.046, 12.937], [1.196, 0.878, 8.332], [3.876, 3.267, 13.241], [10.424, 8.464, 5.909], [8.398, 2.631, 21.148], [2.742, 8.294, 18.962], [1.347, 2.693, 21.076], [10.222, 9.428, 20.647], [10.127, 1.306, 22.993], [3.234, 4.213, 20.589], [4.83, 8.026, 21.188], [8.381, 10.354, 20.863], [4.126, 9.032, 17.671], [10.193, 4.068, 20.715], [8.421, 1.375, 19.484], [6.486, 9.23, 20.608], [6.627, 5.085, 24.382], [3.153, 5.646, 19.074], [4.879, 9.037, 24.746], [5.132, 5.193, 20.413], [4.879, 7.669, 23.276], [3.203, 2.708, 19.248], [3.123, 3.834, 22.796], [6.627, 6.552, 22.987], [10.131, 3.834, 22.799], [10.127, 5.083, 24.385], [3.125, 1.305, 22.991], [6.771, 4.127, 20.751], [4.874, 3.788, 24.747], [1.38, 9.033, 24.748], [7.367, 6.103, 18.964], [10.126, 6.553, 22.992], [4.993, 2.78, 21.154], [1.379, 3.787, 24.759], [1.376, 0.976, 24.808], [8.377, 0.98, 24.807], [3.375, 0.618, 13.546], [8.374, 6.231, 24.805], [6.634, 3.832, 22.799], [4.878, 0.978, 24.8], [9.886, 7.803, 19.506], [4.878, 2.419, 23.275], [6.635, 9.082, 22.793], [1.347, 6.705, 19.379], [1.377, 7.668, 23.273], [1.376, 6.23, 24.806], [8.378, 7.67, 23.274], [1.327, 1.605, 19.3], [6.632, 0.361, 19.113], [2.239, 5.474, 15.257], [8.456, 5.277, 21.089], [1.521, 0.039, 20.668], [10.127, 10.33, 24.379], [4.982, 1.508, 19.573], [7.285, 6.487, 15.647], [1.411, 5.208, 20.815], [3.129, 6.554, 22.991], [6.63, 10.334, 24.378], [10.129, 9.083, 22.792], [7.111, 9.339, 15.581], [5.115, 6.247, 18.565], [8.022, 7.747, 21.003], [1.376, 2.421, 23.282], [8.379, 2.423, 23.28], [3.126, 10.33, 24.378], [8.382, 3.788, 24.757], [1.431, 7.985, 21.117], [3.568, 0.193, 18.83], [3.126, 5.082, 24.383], [6.631, 1.304, 22.988], [5.66, 8.378, 18.802], [4.879, 6.23, 24.809], [8.381, 9.037, 24.749], [3.191, 9.315, 20.702], [3.126, 9.082, 22.791], [4.011, 9.976, 15.883], [8.959, 1.752, 16.757], [1.059, 2.028, 17.19], [2.996, 8.754, 11.376], [1.428, 0.356, 15.486], [7.908, 4.637, 17.106], [4.289, 7.216, 16.908], [4.891, 0.077, 20.992], [1.415, 2.226, 12.727], [10.454, 1.619, 15.81], [10.076, 2.757, 19.205], [5.725, 10.232, 13.587], [2.549, 9.588, 14.732], [9.897, 5.502, 19.22], [6.022, 4.507, 13.896], [0.757, 6.345, 15.652], [9.78, 0.486, 14.384], [10.138, 0.266, 19.069], [6.831, 2.939, 19.095], [3.753, 8.565, 13.687], [4.754, 6.025, 14.914], [8.06, 7.994, 14.978], [0.306, 6.737, 13.777], [1.83, 8.204, 15.533], [10.431, 3.014, 14.615], [1.205, 9.472, 13.203], [1.072, 6.704, 17.4]]}, "structure_after_r2SCAN": {"cell_angstrom": [10.5, 10.5, 30.0], "elements": "O Si Si Si O O O Si O O O O O O O Si O O Si Si O O Si O O Si O O Si O Si O Si O Si O O O Si O O O O O Si Si O O O Si O O O O Si O O Si O O O O O Si O Si O Si Si Si O O O O O Hf O Hf O O Hf Hf Hf Hf Hf O O O Hf O O O O Hf O Hf O O O O O O O O O O O O O Hf O Hf Hf O Hf Hf O O O O Hf Hf O O O Hf O O Hf O Hf Hf Hf O O O Hf O O O O Hf O O O O Nd O Nd O O O W O Nd W O O W O O O O Nd W O O O O O", "tags": "11101010011010101100010010001110100001111110111101101010100001010011101011112111111121212122222122121222122212212221111121112221112222112212212111111111111111111111111111", "positions_angstrom": [[5.724, 5.086, 16.972], [6.865, 9.524, 10.441], [2.756, 5.451, 10.367], [6.634, 8.382, 7.449], [9.673, 7.971, 15.792], [3.826, 2.789, 8.764], [5.433, 9.529, 11.213], [9.465, 2.589, 8.217], [0.504, 2.255, 7.753], [9.107, 8.81, 13.342], [2.808, 6.48, 11.601], [0.215, 10.23, 7.711], [7.577, 0.485, 10.761], [9.564, 5.928, 6.03], [7.826, 8.382, 11.086], [0.152, 10.073, 6.075], [9.242, 2.347, 12.26], [5.868, 3.75, 11.322], [8.408, 1.641, 5.78], [4.251, 2.934, 7.224], [5.741, 6.997, 7.451], [3.636, 1.758, 11.204], [5.97, 5.375, 7.372], [7.142, 5.053, 6.308], [6.336, 6.281, 11.102], [5.689, 0.572, 6.042], [8.088, 7.968, 6.906], [10.138, 7.206, 8.34], [8.987, 1.251, 11.06], [10.095, 5.233, 15.778], [5.764, 4.995, 10.291], [8.391, 1.663, 7.415], [2.836, 2.481, 9.997], [6.766, 9.087, 8.891], [2.854, 0.858, 6.088], [1.548, 0.157, 5.416], [4.211, 0.313, 5.372], [1.635, 1.356, 9.814], [0.727, 7.227, 9.527], [0.108, 4.563, 12.377], [1.792, 6.03, 9.198], [6.207, 1.818, 13.178], [4.274, 5.372, 9.824], [4.683, 4.481, 6.925], [10.228, 9.944, 13.028], [7.358, 7.138, 12.002], [8.576, 6.216, 12.553], [9.354, 2.131, 9.759], [3.076, 2.492, 6.163], [8.915, 6.728, 19.622], [10.476, 6.804, 10.927], [6.43, 4.784, 8.808], [1.505, 8.604, 9.752], [9.149, 4.119, 7.82], [10.191, 6.128, 12.344], [2.651, 0.53, 7.698], [6.674, 7.757, 13.367], [9.586, 7.378, 6.807], [9.504, 0.503, 5.382], [8.792, 3.213, 5.381], [6.974, 1.133, 5.191], [2.276, 3.891, 10.57], [6.045, 9.573, 6.536], [3.103, 2.075, 12.709], [5.433, 1.809, 7.079], [8.686, 4.574, 6.326], [9.988, 0.057, 11.545], [5.683, 3.307, 12.918], [0.053, 3.063, 12.896], [1.196, 0.878, 8.332], [4.01, 3.313, 13.237], [10.424, 8.464, 5.909], [8.637, 2.826, 20.794], [3.028, 8.45, 18.658], [1.628, 2.89, 20.755], [10.468, 9.615, 20.308], [10.374, 1.512, 22.654], [3.469, 4.379, 20.277], [5.071, 8.216, 20.848], [8.632, 10.537, 20.46], [4.427, 9.208, 17.396], [10.427, 4.239, 20.382], [8.701, 1.562, 19.06], [6.744, 9.441, 20.268], [6.874, 5.292, 24.043], [3.393, 5.822, 18.804], [5.126, 9.244, 24.407], [5.367, 5.364, 20.15], [5.126, 7.876, 22.937], [3.451, 2.9, 18.91], [3.37, 4.041, 22.457], [6.874, 6.759, 22.648], [10.378, 4.041, 22.46], [10.374, 5.29, 24.046], [3.372, 1.512, 22.652], [7.053, 4.332, 20.399], [5.122, 3.994, 24.408], [1.627, 9.24, 24.409], [7.569, 6.208, 18.696], [10.373, 6.76, 22.652], [5.267, 2.959, 20.8], [1.626, 3.993, 24.42], [1.624, 1.183, 24.469], [8.624, 1.186, 24.468], [3.415, 0.685, 13.472], [8.621, 6.438, 24.466], [6.881, 4.039, 22.46], [5.125, 1.184, 24.461], [10.127, 7.948, 19.223], [5.125, 2.625, 22.936], [6.882, 9.288, 22.454], [1.605, 6.88, 19.104], [1.624, 7.875, 22.934], [1.623, 6.437, 24.467], [8.625, 7.877, 22.935], [1.614, 1.763, 19.001], [6.849, 0.596, 18.76], [2.392, 5.452, 15.082], [8.713, 5.49, 20.828], [1.771, 0.235, 20.394], [10.374, 10.537, 24.04], [5.201, 1.68, 19.243], [7.386, 6.585, 15.542], [1.638, 5.388, 20.509], [3.376, 6.761, 22.652], [6.877, 10.54, 24.039], [10.376, 9.289, 22.453], [7.204, 9.451, 15.452], [5.339, 6.438, 18.335], [8.23, 7.933, 20.656], [1.624, 2.628, 22.943], [8.626, 2.629, 22.941], [3.374, 10.536, 24.039], [8.63, 3.995, 24.418], [1.681, 8.188, 20.795], [3.77, 0.373, 18.527], [3.373, 5.289, 24.044], [6.878, 1.511, 22.649], [5.975, 8.566, 18.506], [5.126, 6.437, 24.47], [8.628, 9.243, 24.41], [3.431, 9.506, 20.386], [3.374, 9.288, 22.452], [4.166, 10.075, 15.616], [9.106, 1.698, 16.735], [1.27, 2.195, 16.891], [3.105, 8.697, 11.28], [1.454, 0.244, 15.479], [8.026, 4.745, 16.854], [4.532, 7.395, 16.66], [5.128, 0.27, 20.662], [1.488, 2.315, 12.733], [10.563, 1.6, 15.699], [10.367, 2.908, 18.898], [5.72, 10.196, 13.544], [2.624, 9.625, 14.555], [10.083, 5.643, 18.906], [6.231, 4.429, 13.932], [0.924, 6.364, 15.449], [9.914, 0.511, 14.236], [10.448, 0.41, 18.732], [7.208, 3.21, 18.685], [3.833, 8.618, 13.515], [4.858, 5.924, 14.883], [8.17, 8.089, 14.882], [0.42, 6.795, 13.628], [1.954, 8.181, 15.292], [10.394, 3.026, 14.559], [1.321, 9.528, 13.029], [1.276, 6.784, 17.167]]}, "notes_on_the_results": {"known_limit": "Where our DFT code holds a lanthanide's 4f shell in the core, it uses pslibrary's PAW files with an added f projector. That projector was set by agreement with VASP, so a repeat in VASP isn't wholly independent. "}, "run_times": ["melt and quench of 2 cells with the learned potential PET-MAD, 64 runs (170 atoms): 2,180 to 5,684 s each on 4 vCPUs (AMD EPYC, Intel Xeon).", "r²SCAN relaxation in our DFT code, 128 runs (170 atoms): 143 to 1,262 s each on 16 vCPUs (AMD EPYC, Intel Xeon).", "HSE06 single point in our DFT code, 4 runs (170 atoms): 430 to 771 s each on 16 vCPUs (AMD EPYC, Intel Xeon)."]}